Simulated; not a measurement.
{"formula": "CdSnAsP", "space_group": "I2_12_12_1", "property": "orbital make-up of the electronic states", "method": {"name": "r²SCAN+rVV10, with Löwdin's projections of the states", "program": "our DFT code", "known_error": "In our tests on 61 crystals, our DFT code and VASP agreed within 0.05 eV on a centre and 1 point on a share nine times in ten, but another choice of orbitals often changes a share by 10 to 60% of itself, and typically moves a centre by 0.1 eV, or by 0.3 for an early metal's d and 0.7 for a metal's p."}, "notes": ["Our DFT code projects the states on free atoms' orbitals, made orthogonal by Löwdin's method, and our own script averages over energy, so counts and shares are approximate.", "A shell's centre is the mean energy of the middle 80% of its filled states, over all its element's atoms, and its marks are the means around their 10% and 90% points. Its count includes its share of the bonds, so a formally empty shell has one too.", "In our tests against measurement (in arXiv:1505.05245 and arXiv:2007.11150), r²SCAN put the d states of Zn and Cd 1.6 to 3.2 eV too high.", "Energies are from the valence-band top, and states are counted down to −17 eV. A shell may have gaps between its marks, so its centre is a mean and needn't be a level. Weight in a distant band can pull a mark far out, and the centre too.", "The shares of the highest filled and the lowest empty state are means over any states that are degenerate with them. Those within 0.3 eV can differ, since a flatter band nearby can outweigh that state.", "These states are calculated without spin–orbit coupling, which would split Sn 5p."], "caution": "Some of these results are doubtful; see the notes after them.", "structure": {"cell": {"a": 5.97, "b": 6.038, "c": 11.778}, "sites": [["Cd", "4c", 0, 0.25, 0.1158], ["Sn", "4c", 0, 0.25, 0.6238], ["As", "4a", 0.2478, 0, 0.25], ["P", "4b", 0.25, 0.5122, 0]], "relaxed_in": "r²SCAN+rVV10", "starting_structure": "a calculated one, made by putting other elements into a structure from the Materials Project or the Crystallography Open Database and relaxing it with the learned potential PET-OMat"}, "values": {"filled_shells": {"Cd 4d": {"electrons_per_atom": 10.0, "centre_eV": -8.46, "lower_mark_eV": -8.8, "upper_mark_eV": -8.0}, "Sn 5s": {"electrons_per_atom": 1.3, "centre_eV": -8.24, "lower_mark_eV": -12.1, "upper_mark_eV": -5.1}, "Sn 5p": {"electrons_per_atom": 2.2, "centre_eV": null, "lower_mark_eV": null, "upper_mark_eV": -1.8}, "As 4s": {"electrons_per_atom": 1.7, "centre_eV": -10.69, "lower_mark_eV": -12.1, "upper_mark_eV": -5.1}, "As 4p": {"electrons_per_atom": 4.0, "centre_eV": -2.5, "lower_mark_eV": -6.1, "upper_mark_eV": -0.7}, "P 3p": {"electrons_per_atom": 4.1, "centre_eV": -2.73, "lower_mark_eV": -6.4, "upper_mark_eV": -0.9}}, "shares_within_0.3_eV_of_the_valence_band_top_percent": {"As 4p": 47, "P 3p": 42, "Cd 4d": 3, "Sn 5p": 3, "the rest": 4}, "shares_within_0.3_eV_of_the_conduction_band_bottom_percent": {"Sn 5s": 22, "As 4p": 13, "As 4s": 12, "P 3p": 10, "Sn 5p": 1, "the rest": 42}, "shares_of_the_highest_filled_state_percent": {"P 3p": 48, "As 4p": 44, "Cd 4d": 3, "Sn 5p": 1, "the rest": 3}, "shares_of_the_lowest_empty_state_percent": {"Sn 5s": 25, "As 4s": 14, "As 4p": 7, "P 3p": 4, "the rest": 49}}, "ground_state": {"method": "r²SCAN+rVV10", "program": "our DFT code", "energy_above_hull_meV_per_atom": 4, "magnetic_order": "none"}, "notes_on_the_results": {"notes": ["Part of Sn 5p lies far down, among the s bands, which pull its lower mark down to −11.0 eV, and can pull its centre too, which comes out at −4.65 eV, so neither is given as a value.", "At the conduction-band bottom the band is so light that few k-points lie near it, so the shares within 0.3 eV of it may be off by 10 points.", "The rest of the states lies in shells that aren't named, such as most elements' outer s, or in no orbital, as between the atoms. At the conduction-band bottom it is so large that the named shells are a poor description. Most metals' empty p shells aren't projected on, so their neighbours' counts and shares take in part of that weight.", "The remaining notes are on the crystal's structure and ground state.", "In r²SCAN+rVV10, a gap as narrow as this crystal's is often half the real one, or less."]}, "run_times": {"this_property": ["Our DFT code, r²SCAN+rVV10 single point with density of states (8 atoms, 6×6×6 k-mesh, 11×11×11 k-mesh for the density of states): 19 s on 16 vCPUs (AMD EPYC)."]}}